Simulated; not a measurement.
{"formula": "C18H12N6O4Zn", "space_group": "C2", "property": "Raman spectrum", "method": {"name": "harmonic modes at Γ, from force constants by displacements in r²SCAN+rVV10, and Born charges and Raman tensors by perturbation theory in r²SCAN, with Placzek's formula for a powder's areas at 532 nm and 300 K, off resonance", "program": "The DFT code, with our own scripts for the modes, their symmetries and their areas", "known_error": "In our tests on 40 insulators, half of 110 measured Raman lines were met within 1.4%, and nine in ten within 7%; the line of largest area was the one that is measured strongest in 8 of 10 crystals (whose spectra we took from memory), and no efficiency was set against a measured one."}, "notes": ["Strongest means of largest area. Widths aren't calculated, and a narrow line may stand taller.", "Only a few kinds of bond are examined in naming a mode's motion, so it may also stretch others.", "Polar modes are given at their transverse frequencies, with only the Raman area that is scattered within about 15 cm⁻¹ of those. Their longitudinal and oblique waves scatter at other frequencies, and are left out of the lines, the total and the shares.", "Stability away from Γ wasn't calculated.", "The remaining notes are on the crystal's structure and ground state.", "The gap in r²SCAN+rVV10 is typically 20 to 30% too narrow, by our tests."], "caution": "Some of these results are doubtful; see the notes after them.", "structure": {"cell": {"a": 13.06, "b": 7.882, "c": 8.172, "beta": 94.35}, "sites": [["Zn", "2a", 0, -0.001, 0], ["C", "4c", 0.0907, 0.2446, 0.2424], ["C", "4c", 0.0887, 0.8967, 0.7168], ["C", "4c", 0.1166, 0.5906, 0.6458], ["C", "4c", 0.1183, 0.7614, 0.6012], ["C", "4c", 0.1314, 0.4655, 0.5309], ["C", "4c", 0.1404, 0.8066, 0.4428], ["C", "4c", 0.1469, 0.5144, 0.3709], ["C", "4c", 0.1545, 0.6835, 0.326], ["C", "4c", 0.1964, 0.3883, 0.1051], ["O", "4c", 0.0603, 0.8422, 0.8549], ["O", "4c", 0.0907, 0.0477, 0.6753], ["N", "4c", 0.1036, 0.1636, 0.1051], ["N", "4c", 0.148, 0.3874, 0.2479], ["N", "4c", 0.1714, 0.2539, 0.0174], ["H", "4c", 0.0385, 0.2057, 0.3318], ["H", "4c", 0.1013, 0.5569, 0.7701], ["H", "4c", 0.13, 0.3324, 0.5646], ["H", "4c", 0.1422, 0.9398, 0.4114], ["H", "4c", 0.1674, 0.7179, 0.2008], ["H", "4c", 0.2483, 0.4878, 0.0736]], "relaxed_in": "r²SCAN+rVV10", "starting_structure": "a measured one from the Crystallography Open Database"}, "values": {"lines_allowed_by_symmetry": 120, "strongest_line_cm-1": 1397, "strongest_line_percent_of_area": 13, "strongest_line_efficiency_1e-9_per_cm_per_sr": 190, "total_efficiency_1e-9_per_cm_per_sr": 1500, "lines": [{"frequency_cm-1": 15, "symmetry": "B", "area_percent_of_strongest": null, "kinetic_energy_and_motion": "O 45%, C 36%; turns C₉H₆O₂N₃ groups"}, {"frequency_cm-1": 66, "symmetry": "B", "area_percent_of_strongest": 7, "kinetic_energy_and_motion": "C 56%, N 22%; shifts C₉H₆O₂N₃ groups"}, {"frequency_cm-1": 73, "symmetry": "A", "area_percent_of_strongest": 60, "kinetic_energy_and_motion": "C 43%, O 39%; turns C₉H₆O₂N₃ groups"}, {"frequency_cm-1": 78, "symmetry": "A", "area_percent_of_strongest": 8, "kinetic_energy_and_motion": "C 58%, N 18%"}, {"frequency_cm-1": 79, "symmetry": "B", "area_percent_of_strongest": 7, "kinetic_energy_and_motion": "N 48%, C 41%; bends C₉H₆O₂N₃ groups"}, {"frequency_cm-1": 88, "symmetry": "A", "area_percent_of_strongest": 33, "kinetic_energy_and_motion": "C 39%, N 33%, O 23%; turns C₉H₆O₂N₃ groups"}, {"frequency_cm-1": 102, "symmetry": "B", "area_percent_of_strongest": 7, "kinetic_energy_and_motion": "C 42%, N 23%, O 16%; bends C₉H₆O₂N₃ groups"}, {"frequency_cm-1": 108, "symmetry": "A", "area_percent_of_strongest": 27, "kinetic_energy_and_motion": "O 47%, C 32%; turns C₉H₆O₂N₃ groups"}, {"frequency_cm-1": 116, "symmetry": "A", "area_percent_of_strongest": 17, "kinetic_energy_and_motion": "C 57%, N 16%; bends C₉H₆O₂N₃ groups"}, {"frequency_cm-1": 117, "symmetry": "B", "area_percent_of_strongest": 18, "kinetic_energy_and_motion": "O 75%"}, {"frequency_cm-1": 133, "symmetry": "A", "area_percent_of_strongest": 8, "kinetic_energy_and_motion": "O 52%, C 25%, N 18%; bends C₉H₆O₂N₃ groups"}, {"frequency_cm-1": 137, "symmetry": "B", "area_percent_of_strongest": 40, "kinetic_energy_and_motion": "C 74%, H 18%"}, {"frequency_cm-1": 147, "symmetry": "B", "area_percent_of_strongest": 4, "kinetic_energy_and_motion": "C 41%, O 33%; bends C₉H₆O₂N₃ groups"}, {"frequency_cm-1": 152, "symmetry": "A", "area_percent_of_strongest": 6, "kinetic_energy_and_motion": "C 82%; shifts C₉H₆O₂N₃ groups"}, {"frequency_cm-1": 172, "symmetry": "A", "area_percent_of_strongest": 2, "kinetic_energy_and_motion": "O 38%, N 31%, C 23%; bends C₉H₆O₂N₃ groups"}, {"frequency_cm-1": 181, "symmetry": "B", "area_percent_of_strongest": 8, "kinetic_energy_and_motion": "C 43%, N 36%; bends C₉H₆O₂N₃ groups"}, {"frequency_cm-1": 183, "symmetry": "B", "area_percent_of_strongest": 7, "kinetic_energy_and_motion": "Zn 46%, O 24%, C 18%"}, {"frequency_cm-1": 184, "symmetry": "A", "area_percent_of_strongest": 11, "kinetic_energy_and_motion": "C 45%, N 24%, O 23%; bends C₉H₆O₂N₃ groups"}, {"frequency_cm-1": 203, "symmetry": "B", "area_percent_of_strongest": "<1", "kinetic_energy_and_motion": "Zn 39%, C 29%"}, {"frequency_cm-1": 212, "symmetry": "A", "area_percent_of_strongest": 11, "kinetic_energy_and_motion": "C 35%, N 35%; bends C₉H₆O₂N₃ groups"}, {"frequency_cm-1": 224, "symmetry": "B", "area_percent_of_strongest": 5, "kinetic_energy_and_motion": "C 39%, N 38%, O 16%; bends C₉H₆O₂N₃ groups"}, {"frequency_cm-1": 224, "symmetry": "A", "area_percent_of_strongest": 4, "kinetic_energy_and_motion": "C 34%, N 26%, Zn 25%; bends C₉H₆O₂N₃ groups"}, {"frequency_cm-1": 282, "symmetry": "B", "area_percent_of_strongest": 1, "kinetic_energy_and_motion": "C 37%, O 23%, N 19%; bends C₉H₆O₂N₃ groups"}, {"frequency_cm-1": 299, "symmetry": "A", "area_percent_of_strongest": 1, "kinetic_energy_and_motion": "C 37%, O 21%, N 19%; bends C₉H₆O₂N₃ groups"}, {"frequency_cm-1": 353, "symmetry": "B", "area_percent_of_strongest": 3, "kinetic_energy_and_motion": "C 65%, N 18%; bends C₉H₆O₂N₃ groups"}, {"frequency_cm-1": 357, "symmetry": "A", "area_percent_of_strongest": "<1", "kinetic_energy_and_motion": "C 54%, O 21%, N 18%; bends C₉H₆O₂N₃ groups"}, {"frequency_cm-1": 366, "symmetry": "A", "area_percent_of_strongest": 5, "kinetic_energy_and_motion": "C 64%, N 21%; bends C₉H₆O₂N₃ groups"}, {"frequency_cm-1": 368, "symmetry": "B", "area_percent_of_strongest": "<1", "kinetic_energy_and_motion": "C 50%, N 17%, O 17%; bends C₉H₆O₂N₃ groups"}, {"frequency_cm-1": 422, "symmetry": "B", "area_percent_of_strongest": "<1", "kinetic_energy_and_motion": "C 72%, H 27%; bends C₉H₆O₂N₃ groups"}, {"frequency_cm-1": 434, "symmetry": "A", "area_percent_of_strongest": 2, "kinetic_energy_and_motion": "C 73%, H 26%; bends C₉H₆O₂N₃ groups"}, {"frequency_cm-1": 456, "symmetry": "A", "area_percent_of_strongest": 1, "kinetic_energy_and_motion": "C 62%, N 19%; bends C₉H₆O₂N₃ groups"}, {"frequency_cm-1": 460, "symmetry": "B", "area_percent_of_strongest": 1, "kinetic_energy_and_motion": "C 62%, N 17%; bends C₉H₆O₂N₃ groups"}, {"frequency_cm-1": 512, "symmetry": "A", "area_percent_of_strongest": "<1", "kinetic_energy_and_motion": "C 53%, O 32%; bends C₉H₆O₂N₃ groups"}, {"frequency_cm-1": 513, "symmetry": "B", "area_percent_of_strongest": "<1", "kinetic_energy_and_motion": "C 52%, O 33%; bends C₉H₆O₂N₃ groups"}, {"frequency_cm-1": 533, "symmetry": "A", "area_percent_of_strongest": "<1", "kinetic_energy_and_motion": "C 71%, H 22%; bends C₉H₆O₂N₃ groups"}, {"frequency_cm-1": 538, "symmetry": "B", "area_percent_of_strongest": "<1", "kinetic_energy_and_motion": "C 70%, H 23%; bends C₉H₆O₂N₃ groups"}, {"frequency_cm-1": 603, "symmetry": "B", "area_percent_of_strongest": "<1", "kinetic_energy_and_motion": "O 62%, C 29%; bends C₉H₆O₂N₃ groups"}, {"frequency_cm-1": 608, "symmetry": "A", "area_percent_of_strongest": 1, "kinetic_energy_and_motion": "O 61%, C 31%; bends C₉H₆O₂N₃ groups"}, {"frequency_cm-1": 640, "symmetry": "B", "area_percent_of_strongest": "<1", "kinetic_energy_and_motion": "C 89%; bends C₉H₆O₂N₃ groups"}, {"frequency_cm-1": 641, "symmetry": "A", "area_percent_of_strongest": 6, "kinetic_energy_and_motion": "C 87%; bends C₉H₆O₂N₃ groups"}, {"frequency_cm-1": 670, "symmetry": "A", "area_percent_of_strongest": "<1", "kinetic_energy_and_motion": "N 44%, C 32%, H 23%; bends C₉H₆O₂N₃ groups"}, {"frequency_cm-1": 671, "symmetry": "B", "area_percent_of_strongest": "<1", "kinetic_energy_and_motion": "N 46%, C 31%, H 22%; bends C₉H₆O₂N₃ groups"}, {"frequency_cm-1": 692, "symmetry": "B", "area_percent_of_strongest": "<1", "kinetic_energy_and_motion": "N 69%, C 24%; bends C₉H₆O₂N₃ groups"}, {"frequency_cm-1": 694, "symmetry": "A", "area_percent_of_strongest": "<1", "kinetic_energy_and_motion": "N 67%, C 23%; bends C₉H₆O₂N₃ groups"}, {"frequency_cm-1": 712, "symmetry": "B", "area_percent_of_strongest": "<1", "kinetic_energy_and_motion": "C 77%, H 18%; bends C₉H₆O₂N₃ groups"}, {"frequency_cm-1": 713, "symmetry": "A", "area_percent_of_strongest": "<1", "kinetic_energy_and_motion": "C 76%, H 17%; bends C₉H₆O₂N₃ groups"}, {"frequency_cm-1": 729, "symmetry": "B", "area_percent_of_strongest": "<1", "kinetic_energy_and_motion": "C 63%, O 27%; bends C₉H₆O₂N₃ groups"}, {"frequency_cm-1": 731, "symmetry": "A", "area_percent_of_strongest": 2, "kinetic_energy_and_motion": "C 63%, O 26%; bends C₉H₆O₂N₃ groups"}, {"frequency_cm-1": 788, "symmetry": "B", "area_percent_of_strongest": 1, "kinetic_energy_and_motion": "C 72%, H 22%; bends C₉H₆O₂N₃ groups"}, {"frequency_cm-1": 794, "symmetry": "A", "area_percent_of_strongest": 1, "kinetic_energy_and_motion": "C 72%, H 21%; bends C₉H₆O₂N₃ groups"}, {"frequency_cm-1": 845, "symmetry": "B", "area_percent_of_strongest": "<1", "kinetic_energy_and_motion": "C 44%, O 36%, H 19%"}, {"frequency_cm-1": 847, "symmetry": "A", "area_percent_of_strongest": 5, "kinetic_energy_and_motion": "H 65%, C 30%; bends C₉H₆O₂N₃ groups"}, {"frequency_cm-1": 851, "symmetry": "A", "area_percent_of_strongest": 11, "kinetic_energy_and_motion": "C 47%, O 42%"}, {"frequency_cm-1": 852, "symmetry": "B", "area_percent_of_strongest": 1, "kinetic_energy_and_motion": "H 60%, C 30%; bends C₉H₆O₂N₃ groups"}, {"frequency_cm-1": 873, "symmetry": "B", "area_percent_of_strongest": "<1", "kinetic_energy_and_motion": "H 67%, C 31%; bends C₉H₆O₂N₃ groups"}, {"frequency_cm-1": 876, "symmetry": "A", "area_percent_of_strongest": 2, "kinetic_energy_and_motion": "H 73%, C 26%; bends C₉H₆O₂N₃ groups"}, {"frequency_cm-1": 888, "symmetry": "A", "area_percent_of_strongest": "<1", "kinetic_energy_and_motion": "H 61%, C 37%; bends C₉H₆O₂N₃ groups"}, {"frequency_cm-1": 891, "symmetry": "B", "area_percent_of_strongest": "<1", "kinetic_energy_and_motion": "H 62%, C 36%; bends C₉H₆O₂N₃ groups"}, {"frequency_cm-1": 902, "symmetry": "B", "area_percent_of_strongest": "<1", "kinetic_energy_and_motion": "H 70%, C 25%; bends C₉H₆O₂N₃ groups"}, {"frequency_cm-1": 904, "symmetry": "A", "area_percent_of_strongest": 2, "kinetic_energy_and_motion": "H 67%, C 28%; bends C₉H₆O₂N₃ groups"}, {"frequency_cm-1": 984, "symmetry": "A", "area_percent_of_strongest": "<1", "kinetic_energy_and_motion": "H 56%, C 26%, N 18%; bends C₉H₆O₂N₃ groups"}, {"frequency_cm-1": 984, "symmetry": "B", "area_percent_of_strongest": "<1", "kinetic_energy_and_motion": "H 56%, C 26%, N 18%; bends C₉H₆O₂N₃ groups"}, {"frequency_cm-1": 984, "symmetry": "B", "area_percent_of_strongest": "<1", "kinetic_energy_and_motion": "N 55%, H 23%, C 23%; bends C₉H₆O₂N₃ groups"}, {"frequency_cm-1": 988, "symmetry": "A", "area_percent_of_strongest": 5, "kinetic_energy_and_motion": "N 54%, H 24%, C 22%; bends C₉H₆O₂N₃ groups"}, {"frequency_cm-1": 998, "symmetry": "A", "area_percent_of_strongest": 14, "kinetic_energy_and_motion": "C 50%, N 27%, H 23%; bends C₉H₆O₂N₃ groups"}, {"frequency_cm-1": 1003, "symmetry": "B", "area_percent_of_strongest": "<1", "kinetic_energy_and_motion": "C 55%, N 34%; bends C₉H₆O₂N₃ groups"}, {"frequency_cm-1": 1007, "symmetry": "B", "area_percent_of_strongest": "<1", "kinetic_energy_and_motion": "H 72%, C 27%; bends C₉H₆O₂N₃ groups"}, {"frequency_cm-1": 1008, "symmetry": "A", "area_percent_of_strongest": 9, "kinetic_energy_and_motion": "H 58%, C 34%; bends C₉H₆O₂N₃ groups"}, {"frequency_cm-1": 1031, "symmetry": "A", "area_percent_of_strongest": "<1", "kinetic_energy_and_motion": "C 55%, H 32%; bends C₉H₆O₂N₃ groups"}, {"frequency_cm-1": 1032, "symmetry": "B", "area_percent_of_strongest": "<1", "kinetic_energy_and_motion": "C 59%, H 30%; bends C₉H₆O₂N₃ groups"}, {"frequency_cm-1": 1048, "symmetry": "B", "area_percent_of_strongest": "<1", "kinetic_energy_and_motion": "N 55%, H 23%, C 22%"}, {"frequency_cm-1": 1052, "symmetry": "A", "area_percent_of_strongest": 7, "kinetic_energy_and_motion": "N 54%, C 23%, H 22%"}, {"frequency_cm-1": 1111, "symmetry": "A", "area_percent_of_strongest": 2, "kinetic_energy_and_motion": "C 49%, H 34%, N 16%"}, {"frequency_cm-1": 1113, "symmetry": "B", "area_percent_of_strongest": 2, "kinetic_energy_and_motion": "C 50%, H 33%, N 17%"}, {"frequency_cm-1": 1126, "symmetry": "A", "area_percent_of_strongest": "<1", "kinetic_energy_and_motion": "H 77%, C 22%; bends C₉H₆O₂N₃ groups"}, {"frequency_cm-1": 1127, "symmetry": "B", "area_percent_of_strongest": "<1", "kinetic_energy_and_motion": "H 77%, C 22%; bends C₉H₆O₂N₃ groups"}, {"frequency_cm-1": 1150, "symmetry": "B", "area_percent_of_strongest": "<1", "kinetic_energy_and_motion": "C 48%, H 37%"}, {"frequency_cm-1": 1152, "symmetry": "A", "area_percent_of_strongest": 18, "kinetic_energy_and_motion": "C 49%, H 37%"}, {"frequency_cm-1": 1200, "symmetry": "B", "area_percent_of_strongest": "<1", "kinetic_energy_and_motion": "H 68%, C 26%; bends C₉H₆O₂N₃ groups"}, {"frequency_cm-1": 1201, "symmetry": "A", "area_percent_of_strongest": 1, "kinetic_energy_and_motion": "H 67%, C 27%; bends C₉H₆O₂N₃ groups"}, {"frequency_cm-1": 1228, "symmetry": "B", "area_percent_of_strongest": "<1", "kinetic_energy_and_motion": "H 69%, N 22%; bends C₉H₆O₂N₃ groups"}, {"frequency_cm-1": 1229, "symmetry": "A", "area_percent_of_strongest": "<1", "kinetic_energy_and_motion": "H 73%, N 21%; bends C₉H₆O₂N₃ groups"}, {"frequency_cm-1": 1254, "symmetry": "A", "area_percent_of_strongest": 7, "kinetic_energy_and_motion": "H 39%, C 38%, N 23%"}, {"frequency_cm-1": 1256, "symmetry": "B", "area_percent_of_strongest": 5, "kinetic_energy_and_motion": "H 41%, C 37%, N 22%"}, {"frequency_cm-1": 1300, "symmetry": "B", "area_percent_of_strongest": 1, "kinetic_energy_and_motion": "C 40%, H 32%, N 28%"}, {"frequency_cm-1": 1302, "symmetry": "A", "area_percent_of_strongest": 2, "kinetic_energy_and_motion": "C 40%, H 33%, N 27%"}, {"frequency_cm-1": 1328, "symmetry": "B", "area_percent_of_strongest": "<1", "kinetic_energy_and_motion": "H 49%, C 38%; bends C₉H₆O₂N₃ groups"}, {"frequency_cm-1": 1330, "symmetry": "A", "area_percent_of_strongest": "<1", "kinetic_energy_and_motion": "H 48%, C 38%; bends C₉H₆O₂N₃ groups"}, {"frequency_cm-1": 1365, "symmetry": "B", "area_percent_of_strongest": 9, "kinetic_energy_and_motion": "C 70%, O 23%; stretches C–O"}, {"frequency_cm-1": 1374, "symmetry": "A", "area_percent_of_strongest": 18, "kinetic_energy_and_motion": "C 84%; stretches C–C antisymmetrically"}, {"frequency_cm-1": 1380, "symmetry": "B", "area_percent_of_strongest": "<1", "kinetic_energy_and_motion": "C 91%; stretches C–C antisymmetrically"}, {"frequency_cm-1": 1385, "symmetry": "A", "area_percent_of_strongest": 3, "kinetic_energy_and_motion": "C 71%, O 18%"}, {"frequency_cm-1": 1395, "symmetry": "B", "area_percent_of_strongest": 40, "kinetic_energy_and_motion": "N 58%, C 34%; stretches C–N"}, {"frequency_cm-1": 1397, "symmetry": "A", "area_percent_of_strongest": 100, "kinetic_energy_and_motion": "N 55%, C 38%; stretches C–N"}, {"frequency_cm-1": 1448, "symmetry": "B", "area_percent_of_strongest": "<1", "kinetic_energy_and_motion": "C 68%, H 24%; stretches C–C"}, {"frequency_cm-1": 1449, "symmetry": "A", "area_percent_of_strongest": 2, "kinetic_energy_and_motion": "C 68%, H 24%; stretches C–C"}, {"frequency_cm-1": 1486, "symmetry": "B", "area_percent_of_strongest": 2, "kinetic_energy_and_motion": "C 49%, N 39%; stretches C–N"}, {"frequency_cm-1": 1486, "symmetry": "A", "area_percent_of_strongest": 2, "kinetic_energy_and_motion": "C 49%, N 39%; stretches C–N"}, {"frequency_cm-1": 1528, "symmetry": "B", "area_percent_of_strongest": "<1", "kinetic_energy_and_motion": "C 65%, H 32%"}, {"frequency_cm-1": 1530, "symmetry": "A", "area_percent_of_strongest": 2, "kinetic_energy_and_motion": "C 65%, H 32%"}, {"frequency_cm-1": 1548, "symmetry": "B", "area_percent_of_strongest": 27, "kinetic_energy_and_motion": "C 54%, N 28%, H 17%; stretches C–N antisymmetrically"}, {"frequency_cm-1": 1552, "symmetry": "A", "area_percent_of_strongest": 9, "kinetic_energy_and_motion": "C 54%, N 28%, H 17%; stretches C–N antisymmetrically"}, {"frequency_cm-1": 1601, "symmetry": "B", "area_percent_of_strongest": "<1", "kinetic_energy_and_motion": "C 76%, O 19%; stretches C–O antisymmetrically"}, {"frequency_cm-1": 1609, "symmetry": "A", "area_percent_of_strongest": 5, "kinetic_energy_and_motion": "C 84%; stretches C–C"}, {"frequency_cm-1": 1634, "symmetry": "B", "area_percent_of_strongest": 4, "kinetic_energy_and_motion": "C 85%; stretches C–C"}, {"frequency_cm-1": 1636, "symmetry": "A", "area_percent_of_strongest": 37, "kinetic_energy_and_motion": "C 90%; stretches C–C antisymmetrically"}, {"frequency_cm-1": 1638, "symmetry": "B", "area_percent_of_strongest": 38, "kinetic_energy_and_motion": "C 90%; stretches C–C antisymmetrically"}, {"frequency_cm-1": 1647, "symmetry": "A", "area_percent_of_strongest": 4, "kinetic_energy_and_motion": "C 78%, O 19%; stretches C–O antisymmetrically"}, {"frequency_cm-1": 3155, "symmetry": "B", "area_percent_of_strongest": "<1", "kinetic_energy_and_motion": "H 92%; stretches C–H"}, {"frequency_cm-1": 3155, "symmetry": "A", "area_percent_of_strongest": 7, "kinetic_energy_and_motion": "H 92%; stretches C–H"}, {"frequency_cm-1": 3174, "symmetry": "A", "area_percent_of_strongest": 6, "kinetic_energy_and_motion": "H 92%; stretches C–H"}, {"frequency_cm-1": 3174, "symmetry": "B", "area_percent_of_strongest": 1, "kinetic_energy_and_motion": "H 92%; stretches C–H"}, {"frequency_cm-1": 3187, "symmetry": "A", "area_percent_of_strongest": 8, "kinetic_energy_and_motion": "H 92%; stretches C–H"}, {"frequency_cm-1": 3187, "symmetry": "B", "area_percent_of_strongest": "<1", "kinetic_energy_and_motion": "H 92%; stretches C–H"}, {"frequency_cm-1": 3201, "symmetry": "A", "area_percent_of_strongest": 12, "kinetic_energy_and_motion": "H 92%; stretches C–H"}, {"frequency_cm-1": 3201, "symmetry": "B", "area_percent_of_strongest": 1, "kinetic_energy_and_motion": "H 92%; stretches C–H"}, {"frequency_cm-1": 3225, "symmetry": "B", "area_percent_of_strongest": "<1", "kinetic_energy_and_motion": "H 91%; stretches C–H"}, {"frequency_cm-1": 3227, "symmetry": "A", "area_percent_of_strongest": 2, "kinetic_energy_and_motion": "H 91%; stretches C–H"}, {"frequency_cm-1": 3232, "symmetry": "B", "area_percent_of_strongest": 8, "kinetic_energy_and_motion": "H 90%; stretches C–H"}, {"frequency_cm-1": 3232, "symmetry": "A", "area_percent_of_strongest": 10, "kinetic_energy_and_motion": "H 90%; stretches C–H"}], "optical_modes_by_where_symmetry_allows_them": {"Raman and infrared": "60A + 60B"}, "mean_electronic_permittivity": 2.87}, "ground_state": {"method": "r²SCAN+rVV10", "program": "dft", "energy_above_hull_meV_per_atom": 240, "magnetic_order": "none"}, "notes_on_the_results": {"notes": ["Its lines under 50 cm⁻¹ aren't counted among the strongest, in the shares or in the efficiencies. They lie close to the laser's own line, and their areas go nearly as the inverse square of an unsure frequency. As calculated, and in percent of the strongest line above 50 cm⁻¹, the area is 22 at 15 cm⁻¹.", "A spectrum might not resolve the strongest and the line at 1395.1 cm⁻¹. As one line, they would have an efficiency of 272 × 10⁻⁹ per cm and steradian, but only vibrations that symmetry makes equal count as one line here.", "In the vibration at 1397 cm⁻¹, with the largest move of an atom taken as 0.1 Å, the first-order changes of length include +0.02 to +0.03 Å for C–O (1.24 to 1.29 Å long, and changing most at 1.29), −0.15 to +0.10 Å for C–N (1.31 to 1.42 Å long, and changing most at 1.42), −0.03 Å for N–N (1.38 Å long), −0.05 to +0.07 Å for C–C (1.38 to 1.49 Å long, and changing most at 1.38) and −0.04 Å for Zn–N (2.02 Å long).", "For the three strongest lines above 50 cm⁻¹, the sites with at least 15% of the kinetic energy are: N2 (33%) in the A line at 1397 cm⁻¹; O1 (22%) and O2 (17%) in the A line at 73 cm⁻¹; C3 (23%), C5 (19%) and C8 (18%) in the B line at 137 cm⁻¹. An element's sites are numbered in the structure's order.", "The lowest frequency is too near zero to tell whether the crystal would distort, since for such a vibration a real one under 20 cm⁻¹ can't be told from an imaginary one.", "The polar mode at 15 cm⁻¹ is so soft that a small error in the forces would move it far.", "The remaining notes are on the crystal's structure and ground state.", "Its volume ends 5% smaller than in the measured structure from which it began. The calculation leaves out thermal and zero-point expansion."]}, "run_times": {"this_property": ["r²SCAN+rVV10 finite-difference Γ-point phonons with their ground state (41 atoms, 24 k-points): 20 min on 16 vCPUs (Intel Xeon).", "r²SCAN DFPT permittivity and Born charges with their ground state (41 atoms, 24 k-points, further k-points of its own for the field's response): 34 s on 16 vCPUs (Intel Xeon).", "r²SCAN DFPT Raman tensors and χ⁽²⁾ with their ground state (41 atoms, 2×2×2 k-mesh, 3×3×3 k-mesh for the density and further k-points of its own for the field's response): 3.0 min on 16 vCPUs (Intel Xeon).", "Together these used 6.2 vCPU-hours."]}}